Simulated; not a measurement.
{"formula": "UMn2Ge2", "space_group": "I4/mmm", "property": "a calculation that gave no result", "of": {"calculation": "a slab", "settings": {"faces": 3, "most_electrons": 2100, "hybrid_electrons": 1200, "states": true, "thickness": 12, "hybrid": false}, "face": "(1 0 1)", "cut": "2 of 2"}, "method": {"name": "a slab, for the crystal as relaxed in r²SCAN", "program": "dft"}, "notes": ["The remaining notes are on the crystal's structure and ground state.", "A partly filled 5f shell has several states in r²SCAN, and a calculation can end in one that is up to 0.1 eV per atom above the lowest, with another gap and another ranking of the magnetic orders. In our tests, r²SCAN's volumes for metals with moments on uranium ran from 4% too small to 7% too large.", "DFT can miss strong correlation in the 5f bands of uranium, so the real states at the Fermi level may be quite different.", "r²SCAN can give a metal moments that are too large, or that the real one lacks, and can choose the wrong order.", "r²SCAN's large moments on Mn made several metals' volumes over 5% too large in our tests."], "caution": "Some of these results are doubtful; see the notes after them.", "structure": {"cell": {"a": 4.073, "c": 11.005}, "sites": [["U", "2a", 0, 0, 0], ["Mn", "4d", 0, 0.5, 0.25], ["Ge", "4e", 0, 0, 0.3841]], "relaxed_in": "r²SCAN", "starting_structure": "a measured one from the Crystallography Open Database"}, "ground_state": {"method": "r²SCAN", "program": "dft", "energy_above_hull_meV_per_atom": 0, "magnetic_order": "antiferromagnetic"}, "notes_on_the_results": {"notes": ["Those differ slightly, which adds to the error of any difference between the runs, and can by itself fail a check.", "The slab of (1 0 1) gave no values. A run needed more time or memory than it was given.", "The remaining notes are on the crystal's structure and ground state.", "Its volume ends 7% larger than in the measured structure from which it began, which is beyond the usual error.", "The ground state's moments on uranium are the spins alone, without the orbital moments that spin–orbit coupling brings. The real moments on uranium, and their order, may be quite different, and in many such metals they vanish.", "In its magnetic order, a distortion strains the crystal by up to 2.0% and shifts atoms by up to 0.06 Å, which is averaged out in the structure that is given."]}, "run_times": {"this_calculation": ["The learned potential PET-OMat, first guess at the structure, which DFT may not use (10 atoms): 8 s on 4 vCPUs (Intel Xeon).", "The learned potential PET-OMat, screening and relaxations of candidate slabs, 3 runs (at most 96 atoms): from 27 s (1 face) to 5.7 min (13 faces) on 16 vCPUs (AMD EPYC), summing to 7.6 min.", "r²SCAN relaxation in a fixed cell, 3 runs (spin-polarised, cell with vacuum): from 3.2 min (10 atoms, 90 k-points, 6 steps) to 1.9 h (40 atoms, 30 k-points, 14 steps) on 16 vCPUs (AMD EPYC), summing to 2.2 h.", "r²SCAN single point, with its SCF unconverged (40 atoms, 56 k-points, spin-polarised, cell with vacuum): 47 min on 16 vCPUs (AMD EPYC).", "r²SCAN single point (40 atoms, 56 k-points, spin-polarised, cell with vacuum): 42 min on 32 vCPUs (AMD EPYC).", "r²SCAN single point, 7 runs (spin-polarised): from 88 s (10 atoms, 1,176 k-points) to 31 min (30 atoms, 70 k-points, cell with vacuum) on 16 vCPUs (AMD EPYC), summing to 51 min.", "r²SCAN relaxation in a fixed cell (30 atoms, 40 k-points, spin-polarised, cell with vacuum, 8 steps): 6.6 min on 16 vCPUs (AMD EPYC).", "r²SCAN relaxation in a fixed cell, with its SCF unconverged (30 atoms, 40 k-points, spin-polarised, cell with vacuum, 5 steps): 1.8 h on 16 vCPUs (AMD EPYC).", "r²SCAN relaxation in a fixed cell, unfinished (30 atoms, 40 k-points, spin-polarised, cell with vacuum): 5.0 h on 32 vCPUs (Intel Xeon).", "Together these used 276 vCPU-hours."]}}